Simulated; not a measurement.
{"formula": "CuAlCl4", "space_group": "P-42c", "property": "electronic permittivity and Born charges", "method": {"name": "HSE06 perturbation theory, with the ions held, on the structure from r²SCAN", "program": "dft", "known_error": "In our tests of HSE06 on 19 crystals without moments, the electronic permittivity was typically 2% from the measured one, and at worst 35% too low."}, "notes": ["Those differ slightly, which adds to the error of any difference between the runs, and can by itself fail a check.", "The indices and the reflectance, at normal incidence, hold well below the gap and above the vibrations, and the polarisability is by Clausius and Mossotti's relation. A single permittivity is a mean over directions, and the single index and the reflectance follow from the mean electronic permittivity. The principal indices are listed lowest first, and the birefringence is their spread.", "Tensors have x along a and y in the plane of a and b, and a Born tensor is that of the atom at its site's listed position, with a row for each direction of the field.", "The structure's stability wasn't tested in HSE06.", "The remaining notes are on the crystal's structure and ground state.", "r²SCAN puts Cu's and Ag's filled d levels too high, so such a compound's gap is typically 1 to 2 eV too narrow, and can close."], "caution": "Some of these results are doubtful; see the notes after them.", "structure": {"cell": {"a": 5.432, "c": 10.016}, "sites": [["Cu", "2e", 0, 0, 0], ["Al", "2b", 0.5, 0, 0.25], ["Cl", "8n", 0.2329, 0.2711, 0.6278]], "relaxed_in": "r²SCAN", "starting_structure": "a calculated one from the Materials Project"}, "values": {"electronic_permittivity": 2.8, "refractive_index": 1.67, "principal_refractive_indices": [1.662, 1.662, 1.693], "birefringence": 0.032, "reflectance_below_the_gap": 0.063, "electronic_polarisability_Å3_per_formula_unit": 13.2, "electronic_permittivity_tensor": [[2.76, 0, 0], [0, 2.76, 0], [0, 0, 2.87]], "born_charges_e": [{"site": "Cu", "mean": 0.95, "tensor": [[0.91, 0.08, 0], [-0.08, 0.91, 0], [0, 0, 1.03]]}, {"site": "Al", "mean": 2.54, "tensor": [[2.85, 0, 0], [0, 1.99, 0], [0, 0, 2.78]]}, {"site": "Cl", "mean": -0.87, "tensor": [[-0.67, 0.13, 0.13], [0.2, -1.0, -0.46], [0.21, -0.47, -0.95]]}]}, "ground_state": {"method": "r²SCAN", "program": "dft", "energy_above_hull_meV_per_atom": 0, "magnetic_order": "none"}, "notes_on_the_results": {"notes": ["The field's k-mesh was a little too coarse. So HSE06's response is corrected by two thirds of the change that r²SCAN shows from that mesh to a converged one, since HSE06's electronic permittivity changed by about that share in our tests. Uncorrected, the mean electronic permittivity is 2.76."]}, "run_times": {"this_property": ["HSE06 single point (12 atoms, 8 k-points): 7 s on 16 vCPUs (AMD EPYC).", "HSE06 DFPT permittivity and Born charges with their ground state (12 atoms, 8 k-points): 3.1 min on 16 vCPUs (AMD EPYC).", "r²SCAN DFPT permittivity and Born charges with their ground state (12 atoms, 8 k-points): 44 s on 4 vCPUs (Intel Xeon).", "r²SCAN DFPT permittivity and Born charges with their ground state (12 atoms, 36 k-points, further k-points of its own for the field's response): 15 s on 16 vCPUs (AMD EPYC).", "Together these used 59 vCPU-minutes."]}}